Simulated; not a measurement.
{"formula": "C12H16N6O20Zn", "space_group": "P-1", "property": "spin–orbit splittings at the band edges", "method": {"name": "r²SCAN with spin–orbit coupling", "program": "dft", "known_error": "In our tests on 11 semiconductors with no atom heavier than tellurium, r²SCAN's split-off energies were typically 5% under the measured ones (in Carrier and Wei, arXiv:cond-mat/0403409), while its gaps are usually too narrow, and its spin splittings have had only one test against measurement (Sakano et al., arXiv:1205.3005)."}, "notes": ["The bands, and so the gap, were made self-consistent with spin–orbit coupling, with no atom moved.", "The crystal has an inversion, which with time reversal keeps every level twofold, so no band's spins are split.", "Coordinates of k are in the reciprocal axes of the conventional cell.", "The remaining notes are on the crystal's structure and ground state.", "In a crystal of molecules, the gap in r²SCAN+rVV10 was typically 35 to 45% narrower than by G₀W₀ in our tests."], "values": {"r²SCAN_gap_without_the_coupling_eV": 2.01, "r²SCAN_gap_with_the_coupling_eV": 2.01, "valence_top_at": "near k = (0.38, −0.25, 0)", "conduction_bottom_at": "zone-boundary point k = (0, 0, 0.5)", "valence_spin_splitting_meV": 0, "valence_spin_splitting_coefficient_α_eV_Å": 0, "conduction_spin_splitting_meV": 0, "conduction_spin_splitting_coefficient_α_eV_Å": 0}, "structure": {"cell": {"a": 7.614, "b": 8.176, "c": 8.701, "alpha": 90.31, "beta": 81.14, "gamma": 73.45}, "sites": [["Zn", "1a", 0, 0, 0], ["C", "2i", 0.2866, 0.5116, 0.6501], ["C", "2i", 0.3162, 0.6645, 0.6026], ["C", "2i", 0.4003, 0.4132, 0.7438], ["C", "2i", 0.4235, 0.3826, 0.2637], ["C", "2i", 0.4449, 0.543, 0.2033], ["C", "2i", 0.4594, 0.7187, 0.6464], ["O", "2i", 0.0159, 0.9948, 0.7561], ["O", "2i", -0.0018, 0.7422, 0.0237], ["O", "2i", 0.0664, 0.7223, 0.4732], ["O", "2i", 0.1379, 0.4213, 0.1886], ["O", "2i", 0.2511, 0.8829, 0.4376], ["O", "2i", 0.2801, 0.9135, 0.9527], ["O", "2i", 0.295, 0.1648, 0.2325], ["O", "2i", 0.3026, 0.1825, 0.6868], ["O", "2i", 0.342, 0.6342, 0.1199], ["O", "2i", 0.4107, 0.1893, 0.9026], ["N", "2i", 0.2027, 0.7628, 0.4992], ["N", "2i", 0.277, 0.3181, 0.2257], ["N", "2i", 0.3692, 0.2515, 0.7794], ["H", "2i", 0.0267, 0.3173, 0.0642], ["H", "2i", 0.0892, 0.0695, 0.7163], ["H", "2i", 0.0935, -0.0268, 0.2951], ["H", "2i", 0.1088, 0.6701, 0.0595], ["H", "2i", 0.1764, 0.4692, 0.6137], ["H", "2i", 0.3447, 1.0011, 0.9424], ["H", "2i", 0.3381, 0.8269, 0.021], ["H", "2i", 0.4812, 0.8383, 0.6086]], "relaxed_in": "r²SCAN+rVV10", "starting_structure": "a measured one from the Crystallography Open Database"}, "ground_state": {"method": "r²SCAN+rVV10", "program": "dft", "energy_above_hull_meV_per_atom": 485, "magnetic_order": "none"}, "notes_on_the_results": {"notes": ["Without the coupling, neither edge is a threefold level that lies clear of the other bands, so no split-off energy is given.", "The remaining notes are on the crystal's structure and ground state.", "Its volume ends 8% smaller than in the measured structure from which it began. The calculation leaves out thermal and zero-point expansion."]}, "run_times": {"this_property": ["r²SCAN single point, 2 runs (55 atoms): 8 s (3×3×3 k-mesh) and 23 s (96 k-points) on 16 vCPUs (AMD EPYC).", "r²SCAN single point with band energies, 2 runs (55 atoms, 3×3×3 k-mesh): 30 s (bands at 45 k-points) and 40 s (bands at 108 k-points) on 16 vCPUs.", "r²SCAN+SOC single point with band energies (55 atoms, 3×3×3 k-mesh, with a search for the band edges over many further k-points): 32 s on 16 vCPUs (AMD EPYC).", "Together these used 35 vCPU-minutes."]}}